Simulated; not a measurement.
{"formula": "Sr2Mg3", "space_group": "Cmce", "property": "plasma frequency and Fermi velocity", "method": {"name": "r²SCAN", "program": "The DFT code and BoltzTraP2 26.3.1", "known_error": "In our tests on 28 metals, its plasma frequencies missed the measured ones by 13% in the median and were mostly too high, most of all in the magnets Fe and FeSn, at 1.7 and 2.6 times the measured."}, "notes": ["BoltzTraP2 interpolated the bands from 13888 irreducible k-points. The sums over the Fermi surface are at 300 K, without spin–orbit coupling. The plasma frequency is Drude's, unscreened. All electrons are taken to have one mean free path λ, which isn't calculated. Correlations that make electrons heavier are left out."], "structure": {"cell": {"a": 6.323, "b": 11.926, "c": 9.472}, "sites": [["Sr", "8f", 0, 0.1599, 0.4031], ["Mg", "4a", 0, 0, 0], ["Mg", "8e", 0.25, 0.4084, 0.25]], "relaxed_in": "r²SCAN", "starting_structure": "a calculated one from the Alexandria database"}, "values": {"plasma_frequency_eV": 3.51, "rms_fermi_velocity_1e5_m_per_s": 4.6, "resistivity_times_mean_free_path_1e-16_ohm_m2": 20.3, "lowest_plasma_frequency_eV": 2.79, "highest_plasma_frequency_eV": 3.88, "resistivity_times_mean_free_path_along_best_axis_1e-16_ohm_m2": 17.6, "resistivity_times_mean_free_path_along_worst_axis_1e-16_ohm_m2": 29.3}, "ground_state": {"method": "r²SCAN", "program": "dft", "energy_above_hull_meV_per_atom": 65, "magnetic_order": "none"}, "notes_on_the_results": {"notes": ["The plasma frequency is 3.88 eV along a, 3.77 along c and 2.79 along b, with a root mean square of 3.51. On their own k-mesh, these sums have 0.80 states per eV and atom at the Fermi level.", "The resistivity times λ is 17.6 × 10⁻¹⁶ Ω m² along c, 17.7 along a and 29.3 along b, with a harmonic mean of 20.3."]}, "run_times": {"this_property": ["r²SCAN single point with band energies, 20 runs (10 atoms, 160 k-points): from 9 s (bands at 52 k-points) to 92 s (bands at 2,315 k-points) on 16 vCPUs (Intel Xeon), summing to 12 min.", "BoltzTraP2, band interpolation and Boltzmann transport, 5 runs (10 atoms): from 3 s (7 bands, 52 irreducible k-points) to 25 s (8 bands, 1,856 irreducible k-points) on 4 vCPUs, summing to 46 s.", "BoltzTraP2, band interpolation and Boltzmann transport, 2 runs (10 atoms, 8 bands): 53 s (5,152 irreducible k-points) and 11 min (13,888 irreducible k-points) on 32 vCPUs.", "Together these used 9.9 vCPU-hours."]}}